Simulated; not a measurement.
{"formula": "CaZn(TeO3)2", "space_group": "C2/c", "property": "band gap under pressure", "method": {"name": "r²SCAN+rVV10, from cells of slightly less and more volume with the shape and atoms relaxed, at 0 K", "program": "dft", "known_error": "In our tests of r²SCAN on nine mostly stiff crystals without moments, the gap's dE/d ln V was on average 1.0 eV from the measured one and its dE/dP 7 meV per GPa, though a soft crystal's error per GPa can be many times that."}, "notes": ["Its molecules, chains or layers are only weakly bound to one another, so the modulus, and any slope per GPa, is rough.", "The slopes leave out spin–orbit coupling, which can change them.", "The remaining notes are on the crystal's structure and ground state.", "The gap in r²SCAN+rVV10 is typically 20 to 30% too narrow, by our tests."], "values": {"gap_slope_with_pressure_meV_per_GPa": -202, "gap_slope_with_log_volume_eV": 4.91, "least_direct_gap_slope_with_log_volume_eV": 4.74, "hydrostatic_bulk_modulus_GPa": 24.3}, "structure": {"cell": {"a": 8.613, "b": 13.644, "c": 5.803, "beta": 98.61}, "sites": [["Ca", "4e", 0, 0.1579, 0.25], ["Zn", "4e", 0, 0.7512, 0.25], ["Te", "8f", 0.2032, 0.4076, 0.1658], ["O", "8f", 0.0831, 0.2975, 0.0477], ["O", "8f", 0.1528, 0.1621, 0.6237], ["O", "8f", 0.1817, 0.0714, 0.0746]], "relaxed_in": "r²SCAN+rVV10", "starting_structure": "a calculated one from the Alexandria database"}, "ground_state": {"method": "r²SCAN+rVV10", "program": "dft", "energy_above_hull_meV_per_atom": 77, "band_gap_eV": 3.5, "band_gap_with_spin_orbit_eV": 3.49, "magnetic_order": "none"}, "notes_on_the_results": {"notes": ["With 2% less and more volume (steps of 0.02 in ln V), and the shape and atoms relaxed, the pressure changes by +0.52 and −0.46 GPa, which is a bulk modulus of 24.3 GPa. Each 1% of volume changes a by 0.13%, b by 0.73% and c by 0.20%, and the angles too.", "The r²SCAN+rVV10 gap changes by −99 meV when squeezed and by +98 meV when stretched, so dE/d ln V is 4.91 eV and dE/dP is −201.7 meV per GPa.", "The least direct gap changes by −96 meV when squeezed and by +94 meV when stretched, so its dE/d ln V is 4.74 eV and its dE/dP is −194.8 meV per GPa."]}, "run_times": {"this_property": ["r²SCAN+rVV10 relaxation in a fixed cell, 7 runs (20 atoms, 135 k-points): from 16 s (1 step) to 40 s (7 steps) on 16 vCPUs (AMD EPYC), summing to 3.6 min.", "r²SCAN+rVV10 single point with band energies, 3 runs (20 atoms, bands at 65 k-points): from 10 s (30 k-points) to 14 s (24 k-points) on 16 vCPUs (AMD EPYC), summing to 36 s.", "Together these used 67 vCPU-minutes."]}}